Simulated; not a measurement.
{"formula": "YbPdF6", "space_group": "R-3", "property": "electric field gradients and quadrupole couplings", "method": {"name": "r²SCAN", "program": "dft", "known_error": "In our tests on 74 crystals, none a known magnet or with a U, 83 quadrupole couplings lay typically 10% from the measured ones, but small ones can be far off, and in four salts with nearly degenerate d orbitals Fe's Mössbauer splittings were mostly 1.6 to 3 times too large."}, "notes": ["The gradients are for atoms at rest. Vzz is the tensor's principal value of largest size.", "Spin–orbit coupling is left out, which can move the gradients at and beside Yb. In our tests it moved some heavy elements' by next to nothing, and Bi's in Bi₂Se₃ by over half.", "The remaining notes are on the crystal's structure and ground state.", "r²SCAN binds trivalent Yb too weakly, by about 0.6 eV for each Yb atom beyond its usual error, and divalent YbCl₂ by 0.4, in our tests against measurement. It also puts Yb's filled 4f levels too high, which narrows the gap of a compound of divalent Yb or closes it.", "Beside the open 4f shell of trivalent Ce, Eu or Yb, the gap in r²SCAN usually opens at the 4f levels, and was 4 to 8 times too narrow in our tests on five oxides.", "r²SCAN can choose the wrong magnetic order, or give one to a crystal that really has none."], "caution": "The crystal's structure or ground state is in some doubt; see the notes after the results.", "structure": {"cell": {"a": 5.271, "c": 14.728}, "sites": [["Yb", "3a", 0, 0, 0], ["Pd", "3b", 0, 0, 0.5], ["F", "18f", 0.022, 0.3186, 0.5811]], "relaxed_in": "r²SCAN", "starting_structure": "a calculated one from the Alexandria database"}, "values": {"sites": {"Yb": {"Vzz_1e21_V_per_m2": null}, "Pd": {"Vzz_1e21_V_per_m2": null}, "F": {"Vzz_1e21_V_per_m2": 17.2, "asymmetry": 0.13, "Vzz_axis": "towards a neighbouring Pd"}}}, "ground_state": {"method": "r²SCAN", "program": "dft", "energy_above_hull_meV_per_atom": 84, "magnetic_order": "ferrimagnetic"}, "notes_on_the_results": {"notes": ["In 10²¹ V/m², Vzz comes out as −5.12 (asymmetry 0.78) at Yb. That isn't given as a value, since the f shell may be partly filled, and this calculation can't be relied on for which of its orbitals are filled.", "In 10²¹ V/m², Vzz comes out as −17.5 (asymmetry 0.02) at Pd. That isn't given as a value, since it's what is left of large parts that cancel, on which our codes have disagreed.", "Among the atoms of F, Vzz lies along 3 different directions.", "By Löwdin's projections, F's p orbital along the axis of Vzz holds 1.70 electrons, and the two across it 1.93 each on average. These counts move charge from anions to cations, so they compare only between sites with like neighbours, and to about 0.03 electron. In our tests such counts followed large changes of a gradient, but not always those of about 10%.", "The gradients are those of the magnetic state, whose order, uneven filling of the orbitals or slight distortion can give a site a gradient or an asymmetry that the structure's symmetry forbids. Where it makes a site's atoms differ, the largest is given. Vzz runs from +11.2 to +17.2 at F.", "The remaining notes are on the crystal's structure and ground state.", "A distortion to a lower symmetry strains the crystal by up to 2.3% and shifts atoms by up to 0.07 Å, which is averaged out in the structure that is given."]}, "run_times": {"this_property": ["r²SCAN single point with electric field gradients (8 atoms, 7×7×7 k-mesh, spin-polarised): 85 s on 16 vCPUs (AMD EPYC).", "r²SCAN single point (8 atoms, 7×7×7 k-mesh, spin-polarised): 2.9 min on 16 vCPUs (Intel Xeon).", "Together these used 69 vCPU-minutes."]}}